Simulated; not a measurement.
{"formula": "Ra2MnPuO6", "space_group": "Fm-3m", "property": "electric field gradients and quadrupole couplings", "method": {"name": "r²SCAN+U (U = 1.7 eV on Mn and 1 eV on Pu)", "program": "dft", "known_error": "In our tests on 74 crystals, none a known magnet or with a U, 83 quadrupole couplings lay typically 10% from the measured ones, but small ones can be far off, and in four salts with nearly degenerate d orbitals Fe's Mössbauer splittings were mostly 1.6 to 3 times too large."}, "notes": ["The gradients are for atoms at rest. Vzz is the tensor's principal value of largest size. A coupling is the size of eQVzz/h, for the isotope's tabulated quadrupole moment Q (Stone, IAEA, INDC(NDS)-0833, 2021).", "Spin–orbit coupling is left out, which can move the gradients at and beside Pu. In our tests it moved some heavy elements' by next to nothing, and Bi's in Bi₂Se₃ by over half.", "We haven't compared a gradient at Ra with measurement, so the known error doesn't cover it.", "The remaining notes are on the crystal's structure and ground state.", "Nearly all the compounds of Ra from which the hull is built are copies of like elements' compounds, so a missing competing phase is likelier than usual.", "In our tests on oxides, the gap in r²SCAN with a U missed measured ones by 0.5 eV on average, and was about as often too wide as too narrow.", "With spin–orbit coupling a gap in r²SCAN+U is usually too narrow, so it needn't be nearer the real one than the gap without.", "r²SCAN+U can choose the wrong magnetic order, or give one to a crystal that really has none."], "caution": "The crystal's structure or ground state is in some doubt; see the notes after the results.", "structure": {"cell": {"a": 8.38}, "sites": [["Ra", "8c", 0.25, 0.25, 0.25], ["Mn", "4a", 0, 0, 0], ["Pu", "4b", 0.5, 0.5, 0.5], ["O", "24e", 0.2344, 0, 0]], "relaxed_in": "r²SCAN+U (U = 1.7 eV on Mn and 1 eV on Pu)", "starting_structure": "a guess, made by putting other elements into another crystal's structure, with its cell estimated from like compounds, by learned potentials and a fit to DFT's volumes"}, "values": {"sites": {"Ra": {"Vzz_1e21_V_per_m2": 0.58, "asymmetry": 0.58}, "Mn": {"Vzz_1e21_V_per_m2": -0.41, "asymmetry": 0.42, "isotope": "55Mn", "quadrupole_coupling_size_MHz": 3.31, "highest_NQR_line_MHz": 0.96}, "Pu": {"Vzz_1e21_V_per_m2": null}, "O": {"Vzz_1e21_V_per_m2": 7.63, "asymmetry": 0.0, "Vzz_axis": "along ⟨100⟩ (towards a neighbouring Mn)", "isotope": "17O", "quadrupole_coupling_size_MHz": 4.72, "highest_NQR_line_MHz": 1.42}}}, "ground_state": {"method": "r²SCAN+U", "program": "dft", "energy_above_hull_meV_per_atom": 51, "magnetic_order": "antiferromagnetic", "kind_of_order_is_decided_in_this_method": false}, "notes_on_the_results": {"notes": ["In 10²¹ V/m², Vzz comes out as −2.02 (asymmetry 0.01) at Pu. That isn't given as a value, since the f shell may be partly filled, and this calculation can't be relied on for which of its orbitals are filled.", "Among the atoms of O, Vzz lies along 3 different directions.", "By Löwdin's projections, O's p orbital along the axis of Vzz holds 1.52 electrons, and the two across it 1.71 each on average. These counts move charge from anions to cations, so they compare only between sites with like neighbours, and to about 0.03 electron. In our tests an imbalance of under 0.2 electron followed the gradient poorly.", "The gradients are those of the magnetic state, whose order, uneven filling of the orbitals or slight distortion can give a site a gradient or an asymmetry that the structure's symmetry forbids. Where it makes a site's atoms differ, the largest is given. Vzz runs from +6.73 to +7.63 at O. An NQR line leaves out the hyperfine field of that order, which would split it.", "The remaining notes are on the crystal's structure and ground state.", "The ground state's moments on plutonium are the spins alone, without the orbital moments that spin–orbit coupling brings. The real moments on plutonium, and their order, may be quite different, or they may vanish.", "The magnetic order is undecided, since the states that were compared may fill their orbitals differently.", "An order of the f orbitals shifts atoms by up to 0.02 Å, which is averaged out in the structure that is given.", "The electrons with a U may settle in several states, and this is the lowest that a search found in this cell."]}, "run_times": {"this_property": ["r²SCAN+U single point with electric field gradients (20 atoms, 140 k-points, spin-polarised): 55 s on 16 vCPUs (Intel Xeon).", "r²SCAN+U single point (20 atoms, 140 k-points, spin-polarised): 58 s on 16 vCPUs (Intel Xeon).", "Together these used 30 vCPU-minutes."]}}